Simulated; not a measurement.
{"formula": "BN", "space_group": "P6_3/mmc", "property": "point defect", "of": {"defect": "O on N's site"}, "method": {"name": "r²SCAN+rVV10 supercell at one k-point, searched from several starting structures in PBEsol, relaxed in VASP, given its energies by single points in our DFT code, corrected for its size, and set against HSE06's band edges", "program": "VASP 6.6.1 for the supercells' structures, with our DFT code for their energies, our DFT code for the band edges and the permittivity, and pydefect 0.10.1 for the correction", "known_error": "Twenty donors' levels were 0.15 eV from measured ones on average, but the seven deeper than 0.1 eV were 0.4 off and the worst 1.4; formation energies were 0.5 eV off for Schottky and Frenkel pairs, nearly all in halides, and a like calculation of neutral oxygen vacancies was 0.8 eV off. All those tests but the oxygen vacancies' had VASP's energies for the supercells, and not our DFT code's. The cells weren't relaxed again in our DFT code, which would usually change the energies only slightly."}, "notes": ["Charges from +1 to −1 were calculated, in a supercell of 96 atoms whose images lie 10.0 Å apart. There, at one mean-value k-point, away from Γ, VASP relaxed eight defect structures with PBEsol, and then, with r²SCAN+rVV10, the best at each charge that the defect held. A relaxation stops, often at its first step in the second functional, once it is predicted to gain under 4 meV more in the first or 8 meV in the second, and that gain is counted. One that runs out of steps may have up to 50 meV left. The size correction (after Kumagai and Oba) uses a static permittivity of 3.0 to 6.3 by axis.", "The remaining notes are on the crystal's structure and ground state.", "A crystal with this formula and space group has been made, but this one began from another, predicted structure, and needn't have the same arrangement of atoms.", "The gap in r²SCAN+rVV10 is typically 20 to 30% too narrow, by our tests."], "caution": "Some of these results are doubtful; see the notes after them.", "structure": {"cell": {"a": 2.5, "c": 6.587}, "sites": [["B", "2b", 0, 0, 0.25], ["N", "2c", "1/3", "2/3", 0.25]], "relaxed_in": "r²SCAN+rVV10", "starting_structure": "a calculated one from the Alexandria database"}, "values": {"host_band_gap_eV": 4.87, "stable_charges": [1, 0], "further_charges_may_be_stable": true, "transition_levels": [{"charges": "+1/0", "above_valence_band_eV": null, "below_conduction_band_eV": null}], "formation_energy_with_fermi_level_at_valence_band_top_eV": {"+1": -1.54, "0": null}, "formation_energy_with_fermi_level_in_mid_gap_eV": 0.89, "growth_for_these_energies": {"favours_the_defect": "most", "chemical_potentials_from_elements_at_0_K_eV": {"O": -4.17, "N": -2.62}, "in_equilibrium_with": ["solid B₆O from the Materials Project", "solid B₂O₃ from the Materials Project"]}, "unpaired_electrons": {"+1": 0, "0": 1}}, "ground_state": {"method": "r²SCAN+rVV10", "program": "our DFT code", "energy_above_hull_meV_per_atom": 0, "magnetic_order": "none"}, "notes_on_the_results": {"notes": ["The perfect crystal gains by a distortion that a defect or a carrier set off in another calculation, so it is probably unstable at 0 K, and these numbers are for the undistorted form.", "Aligned by the mean electrostatic potential, HSE06's valence-band top lies 0.53 eV below r²SCAN+rVV10's, and its conduction-band bottom 0.19 eV above r²SCAN+rVV10's, whose gap is 4.16 eV with the supercell's settings. Unless it is said below, a deep level stays put while those edges move, so its depth changes by that edge's shift.", "The formation energies and levels are from single points in our DFT code with r²SCAN+rVV10, at the same k-point, on the structures that VASP relaxed: the perfect cell's and the defect's at charges of +1, 0 and −1, and also as the trapped electron distorts it. The elements' energies are our DFT code's too, as the chemical potentials are. The structures, the spins, the orbitals that decide which states count and the relaxation that follows a capture are VASP's. So are r²SCAN's own gap and band edges above.", "It isn't known whether the defect can turn negative.", "At a charge of +1, it has 3 B at 1.48 Å, where N had 3 B at 1.44 Å. At a charge of 0 the defect has the localised electron. It is shared by two B, which close from 3.28 to 2.30 Å and hold 29% and 12% of its orbital.", "The following capture's numbers are only for information, and aren't settled, since the energy of one of its two charges isn't. At a charge of 0 the defect can capture a hole from the valence-band top, which frees 4.00 eV. The atoms then move, by 3.0 amu^½ Å in mass-weighted distance, and give 1.88 eV to phonons, so the emission peaks at 2.12 eV. Of that relaxation, 0.11 eV is the correction for the cell's size, mostly for the ions' polarisation beyond it. The motion and its forces are only those within the cell. By the forces that set off that motion, the phonons' mean energy is 82 meV, and so the Huang–Rhys factor is 23. That makes the band 0.92 eV wide at half its height in the cold, and 0.96 eV at 300 K. The two states' parabolas cross 0.60 eV up, which is the classical barrier to capture without light. Any error in HSE06's gap passes into these energies.", "At a charge of 0 the electron is loosely trapped. In our tests such ones came out up to 1.1 eV deeper than in HSE06, so that charge's energy and levels aren't settled.", "These numbers aren't settled, and are only for information. With the Fermi level at the valence-band top, the formation energy came out at 2.46 eV at a charge of 0. A localised carrier's energy is from an orbital of the distorted cell without it, and moves with its band edge from r²SCAN to HSE06. Counted from the valence-band top, the runs put the level (+1/0) at 4.00 eV.", "With the Fermi level at the valence-band top, the formation energy is 8.61 eV at a charge of −1. By these runs that charge is never stable, and in a larger cell the defect may not keep it.", "N₂ and O₂ are taken as no richer than at 1000 K and 1 bar, and all else is at 0 K. With the Fermi level less than 1.54 eV above the valence-band top its energy is below zero, so it would form until it had pushed the Fermi level back.", "Only the nearest neighbours are listed, so longer bonds may be left out. HSE06 often makes so wide a gap too narrow, by a few tenths of an eV or, in the widest, by over 2 eV, so levels may lie further from one edge or both than is given, and one just inside the true gap may be missed. The edges' error also passes into the formation energies of charged states, and of those with a shallow or localised carrier."]}, "run_times": {"this_property": ["Our DFT code, r²SCAN single point, 2 runs (4 atoms): 3 s (324 k-points) and 4 s (1,350 k-points) on 4 vCPUs (AMD EPYC).", "Our DFT code, r²SCAN single point with band energies, 4 runs (4 atoms, 324 k-points): from 3 s (bands at 15 k-points) to 5 s (bands at 158 k-points) on 4 vCPUs (AMD EPYC), summing to 15 s.", "Our DFT code, HSE06 single point with band energies (4 atoms, 192 k-points, bands at 5 k-points): 9 s on 16 vCPUs (AMD EPYC).", "Our DFT code, r²SCAN single point with band energies (4 atoms, 720 k-points, bands at 4 k-points): 4 s on 4 vCPUs (AMD EPYC).", "Our DFT code, r²SCAN DFPT Γ-point phonons, permittivity and Born charges with their ground state (4 atoms, 324 k-points, further k-points of its own for the field's response): 11 s on 4 vCPUs (AMD EPYC).", "pydefect, finite-size charge corrections, 11 runs: 3 to 6 s each on 4 vCPUs (AMD EPYC), summing to 40 s.", "Our DFT code, r²SCAN+rVV10 single point, 5 runs (96 atoms, 1 k-point): from 17 s to 90 s (spin-polarised) on 4 vCPUs (Intel Xeon), summing to 3.6 min.", "Our DFT code, r²SCAN+rVV10 single point with band energies, 2 runs (4 atoms, 720 k-points): 7 s (bands at 4 k-points) and 9 s (bands at 34 k-points) on 4 vCPUs (Intel Xeon).", "Its runs, timed or not, include those on the perfect crystal, and any on an element, but not those behind its hull of competing phases."]}}